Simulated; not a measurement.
{"material": "amorphous Ta₂O₅", "defect": "interstitial Fe", "method": "These results are calculated by density functional theory, in the hybrid HSE06 unless a key names another functional. The film is modelled by 6 periodic cells, with no surface, which were chosen from 8 for a low energy and a wide gap. First the learned potential PET-MAD-S 1.6 quenched them from the melt at about 70 K/ps, with springs to keep hot anions from pairing. r²SCAN then aged each by keeping whichever of over 100 local disturbances lowered it, and r²SCAN+rVV10 relaxed it to zero stress. Plain r²SCAN then relaxed its atoms once more. Each site is a random hollow of a cell. The film only relaxes about the defect, and isn't melted or annealed with it, so an impurity that was there during growth may be bonded otherwise. The search can move the defect by a bond or more, and to another place at each charge. Our plane-wave PAW DFT code relaxed each charge at fixed volume and spin, first in r²SCAN (500 eV) from distorted starts and from the neighbouring charges' structures, and then in HSE06 (450 eV) from the best of those, at Γ. Spin–orbit coupling and zero-point motion are left out. Charged cells have Kumagai and Oba's correction, and vertical levels that of Gake et al., both in our own code, with the film's dielectric constants from perturbation theory in r²SCAN, at Γ in one to three of its cells.", "known_error": "In our tests, mostly on vacancies, H and main-group guests in oxides and nitrides, a site's thermodynamic level in HSE06 moved by 0.05 eV in VASP at the same structures (root mean square), by 0.2 in a cell four times as large, and by 0.2 with 60% more starts, which moved a mean of six sites by 0.1. Most hardly moved, and a few by 1 eV or more. Those starts moved HSE06's vertical levels by 0.4 eV, and formation energies in both HSE06 and r²SCAN by 0.2, apart from two sites in Si₃N₄. Where we compared them, HSE06's gaps of such cells lay from about 1.5 eV under measured ones (SiO₂ and AlN) to about 1 over (Nb₂O₅), so whether a level near an edge is in a real film's gap isn't settled.", "check_against_measurements": "In HSE06, eleven vertical levels in amorphous oxides were 0.9 eV from measured absorption, photoemission and detrapping energies (root mean square), which misses our bar of 0.6, though an absorption also has the attraction that these leave out. The error in a change was 1.2 eV, against 2.1 for predicting none. HSE06's thermodynamic levels in two silicate glasses failed against redox potentials in melts: under 80% of pairs were in order, and changes were worse than predicting none. A melt compensates each charge and these cells don't, and the errors follow the defect's charge, by about 1 eV for each unit.", "definitions": "A level is the Fermi level at which two relaxed charges are equal in energy, whatever barrier lies between them. A vertical level keeps the atoms of its first charge, and has no attraction between electron and hole. Each method's edges are its own highest filled and lowest empty levels of the same cell with nothing added. They can be tail states, and they and the film's own traps can lie on the miscoordinated atoms that a fast quench leaves. U is the level at which a charge gains an electron less that at which it loses one. It is given only at sites where every carrier is on or beside the defect, and the spin on the Fe changes in both steps with no bond between anions made or broken, so its mean needn't be the difference of the mean levels. A carrier counts as spread if under about half of it lies in a sphere of 15 atoms' volume. So small a cell can't hold a shallow, hydrogen-like state. A state with no unpaired electron is spin-restricted. Each method has its own state of each charge, which is the lowest that it found, except that one with a spread carrier has to be 0.7 eV lower to count, and one with a carrier trapped elsewhere 0.5 eV. Charges that weren't tried can be lower, as the film itself can trap further carriers. A bond is any contact within 0.45 Å of the covalent radii's sum that no third atom bridges at over 80°. Formation energies have the Fermi level at the method's own valence edge, and exchange atoms with bcc Fe. They leave out what the glass itself gained, where undoing the defect shows a gain. If the Fe held all the change, its formal valence would be the charge.", "charges_tried": ["+4", "+3", "+2", "+1", "0"], "sites": 6, "levels": [{"charges": "+4/+3", "above_valence_edge_in_hse06_ev": {"mean": 0.77, "standard_deviation": 0.26, "sites": 6}, "below_conduction_edge_in_hse06_ev": {"mean": 4.12, "standard_deviation": 0.29, "sites": 6}, "above_valence_edge_by_site_in_hse06_ev": [0.82, 0.33, 0.91, 0.64, 0.81, 1.09], "above_valence_edge_where_all_carriers_are_on_or_beside_the_defect_in_hse06_ev": {"mean": 0.6, "standard_deviation": 0.25, "sites": 3}, "above_valence_edge_in_r2scan_ev": {"mean": 0.15, "standard_deviation": 0.36, "sites": 6}, "notes_on_hse06": ["At 3 of the 6 sites a carrier lies mainly on the film's atoms beyond the defect's first neighbours at charge +4, in a trap that the film has anyway or that the defect made.", "At 1 of the 6 sites the spin changes on the atoms beside the Fe, and hardly on the Fe itself."]}, {"charges": "+3/+2", "above_valence_edge_in_hse06_ev": {"mean": 2.05, "standard_deviation": 0.12, "sites": 6}, "below_conduction_edge_in_hse06_ev": {"mean": 2.84, "standard_deviation": 0.14, "sites": 6}, "above_valence_edge_by_site_in_hse06_ev": [1.87, 2.18, 2.12, 2.13, 2.06, 1.93], "above_valence_edge_in_r2scan_ev": {"mean": 1.61, "standard_deviation": 0.15, "sites": 6}}, {"charges": "+2/+1", "above_valence_edge_in_hse06_ev": {"mean": 4.19, "standard_deviation": 0.14, "sites": 6}, "below_conduction_edge_in_hse06_ev": {"mean": 0.7, "standard_deviation": 0.15, "sites": 6}, "above_valence_edge_by_site_in_hse06_ev": [4.35, 4.13, 4.24, 4.3, 4.15, 3.96], "above_valence_edge_where_all_carriers_are_on_or_beside_the_defect_in_hse06_ev": {"mean": 4.16, "standard_deviation": 0.15, "sites": 4}, "above_valence_edge_in_r2scan_ev": {"mean": 3.17, "standard_deviation": 0.2, "sites": 6}, "notes_on_hse06": ["At 2 of the 6 sites a carrier lies mainly on the film's atoms beyond the defect's first neighbours at charge +1, in a trap that the film has anyway or that the defect made."]}, {"charges": "+1/0", "above_valence_edge_in_hse06_ev": {"mean": 4.66, "standard_deviation": 0.21, "sites": 6}, "below_conduction_edge_in_hse06_ev": {"mean": 0.22, "standard_deviation": 0.14, "sites": 6}, "above_valence_edge_by_site_in_hse06_ev": [4.45, 4.68, 4.61, 5.05, 4.56, 4.61], "above_valence_edge_where_all_carriers_are_on_or_beside_the_defect_in_hse06_ev": {"mean": 4.83, "standard_deviation": 0.31, "sites": 2}, "above_valence_edge_in_r2scan_ev": {"mean": 3.66, "standard_deviation": 0.23, "sites": 6}, "notes_on_hse06": ["At 2 of the 6 sites a carrier lies mainly on the film's atoms beyond the defect's first neighbours at charge 0, in a trap that the film has anyway or that the defect made.", "At 1 of the 6 sites a carrier lies mainly on the film's atoms beyond the defect's first neighbours at charge +1 and 0, in a trap that the film has anyway or that the defect made.", "At 1 of the 6 sites a carrier lies mainly on the film's atoms beyond the defect's first neighbours at charge +1, in a trap that the film has anyway or that the defect made.", "At 1 of the 6 sites it lies above the conduction edge, so charge 0 is at best metastable.", "At 1 of the 6 sites the spin changes on the atoms beside the Fe, and hardly on the Fe itself."]}], "vertical_levels": [{"from_charge": "+4", "to_charge": "+3", "above_valence_edge_in_hse06_ev": {"mean": 2.27, "standard_deviation": 0.16, "sites": 3}, "below_conduction_edge_in_hse06_ev": {"mean": 2.64, "standard_deviation": 0.17, "sites": 3}, "above_valence_edge_by_site_in_hse06_ev": [2.4, 2.1, null, 2.32, null, null], "notes_on_hse06": ["At 3 of the 6 sites there is no value, as a carrier lay away from the defect, the orbital nearest the gap wasn't the defect's, the changed state wasn't found on it, or a calculation failed. The mean leaves such sites out."]}, {"from_charge": "+3", "to_charge": "+2", "above_valence_edge_in_hse06_ev": {"mean": 3.23, "standard_deviation": 0.16, "sites": 6}, "below_conduction_edge_in_hse06_ev": {"mean": 1.66, "standard_deviation": 0.13, "sites": 6}, "above_valence_edge_by_site_in_hse06_ev": [3.09, 3.31, 3.19, 3.42, 3.34, 3.01]}, {"from_charge": "+2", "to_charge": "+3", "above_valence_edge_in_hse06_ev": {"mean": 0.53, "standard_deviation": 0.18, "sites": 6}, "below_conduction_edge_in_hse06_ev": {"mean": 4.35, "standard_deviation": 0.2, "sites": 6}, "above_valence_edge_by_site_in_hse06_ev": [0.54, 0.59, 0.71, 0.61, 0.54, 0.19]}, {"from_charge": "+1", "to_charge": "+2", "above_valence_edge_in_hse06_ev": {"mean": 2.96, "standard_deviation": 0.24, "sites": 4}, "below_conduction_edge_in_hse06_ev": {"mean": 1.94, "standard_deviation": 0.26, "sites": 4}, "above_valence_edge_by_site_in_hse06_ev": [null, null, 3.21, 3.11, 2.81, 2.71], "notes_on_hse06": ["At 2 of the 6 sites there is no value, as a carrier lay away from the defect, the orbital nearest the gap wasn't the defect's, the changed state wasn't found on it, or a calculation failed. The mean leaves such sites out."]}, {"from_charge": "0", "to_charge": "+1", "above_valence_edge_in_hse06_ev": {"mean": 3.62, "standard_deviation": 0.46, "sites": 3}, "below_conduction_edge_in_hse06_ev": {"mean": 1.3, "standard_deviation": 0.4, "sites": 3}, "above_valence_edge_by_site_in_hse06_ev": [null, 3.71, null, 4.03, null, 3.12], "notes_on_hse06": ["At 3 of the 6 sites there is no value, as a carrier lay away from the defect, the orbital nearest the gap wasn't the defect's, the changed state wasn't found on it, or a calculation failed. The mean leaves such sites out."]}], "u_by_charge_in_hse06_ev": {"+3": {"mean": 1.27, "standard_deviation": 0.31, "sites": 2}, "+2": {"mean": 2.1, "standard_deviation": 0.06, "sites": 4}, "+1": {"mean": 0.75, "sites": 1}}, "states_in_hse06": [{"charge": "+4", "sites_by_where_its_carriers_lie": {"on or beside the defect": 3, "some trapped elsewhere in the film": 3}, "sites_where_it_is_the_lowest_of_the_charges_tried_somewhere_in_the_gap": 6, "sites_by_unpaired_electrons": {"4": 4, "6": 2}, "sites_by_element_with_most_spin": {"Fe": 6}, "the_guests_spin_and_bonds_are_of": "the 3 of these sites with no carrier elsewhere", "spin_on_the_added_Fe_where_the_state_has_unpaired_electrons": {"mean": 3.77, "standard_deviation": 0.45, "sites": 3}, "bonds_of_the_added_Fe": {"O": {"mean_number": 5.0, "mean_length_angstrom": 1.94}}, "formation_energy_in_r2scan_ev": {"mean": -6.19, "standard_deviation": 0.65, "sites": 6}}, {"charge": "+3", "sites_by_where_its_carriers_lie": {"on or beside the defect": 6}, "sites_where_it_is_the_lowest_of_the_charges_tried_somewhere_in_the_gap": 6, "sites_by_unpaired_electrons": {"5": 6}, "sites_by_element_with_most_spin": {"Fe": 6}, "spin_on_the_added_Fe_where_the_state_has_unpaired_electrons": {"mean": 4.27, "standard_deviation": 0.03, "sites": 6}, "bonds_of_the_added_Fe": {"O": {"mean_number": 5.2, "mean_length_angstrom": 2.03}}, "formation_energy_in_r2scan_ev": {"mean": -6.04, "standard_deviation": 0.35, "sites": 6}}, {"charge": "+2", "sites_by_where_its_carriers_lie": {"on or beside the defect": 6}, "sites_where_it_is_the_lowest_of_the_charges_tried_somewhere_in_the_gap": 6, "sites_by_unpaired_electrons": {"4": 6}, "sites_by_element_with_most_spin": {"Fe": 6}, "spin_on_the_added_Fe_where_the_state_has_unpaired_electrons": {"mean": 3.73, "standard_deviation": 0.02, "sites": 6}, "bonds_of_the_added_Fe": {"O": {"mean_number": 4.3, "mean_length_angstrom": 2.11}}, "formation_energy_in_r2scan_ev": {"mean": -4.43, "standard_deviation": 0.28, "sites": 6}}, {"charge": "+1", "sites_by_where_its_carriers_lie": {"on or beside the defect": 4, "some trapped elsewhere in the film": 2}, "sites_where_it_is_the_lowest_of_the_charges_tried_somewhere_in_the_gap": 6, "sites_by_unpaired_electrons": {"3": 5, "5": 1}, "sites_by_element_with_most_spin": {"Fe": 6}, "the_guests_spin_and_bonds_are_of": "the 4 of these sites with no carrier elsewhere", "spin_on_the_added_Fe_where_the_state_has_unpaired_electrons": {"mean": 3.27, "standard_deviation": 0.07, "sites": 4}, "bonds_of_the_added_Fe": {"O": {"mean_number": 4.0, "mean_length_angstrom": 2.09}}, "formation_energy_in_r2scan_ev": {"mean": -1.26, "standard_deviation": 0.23, "sites": 6}}, {"charge": "0", "sites_by_where_its_carriers_lie": {"some trapped elsewhere in the film": 3, "on or beside the defect": 3}, "sites_where_it_is_the_lowest_of_the_charges_tried_somewhere_in_the_gap": 5, "sites_by_unpaired_electrons": {"2": 4, "4": 2}, "sites_by_element_with_most_spin": {"Fe": 6}, "the_guests_spin_and_bonds_are_of": "the 3 of these sites with no carrier elsewhere", "spin_on_the_added_Fe_where_the_state_has_unpaired_electrons": {"mean": 3.22, "standard_deviation": 0.18, "sites": 3}, "bonds_of_the_added_Fe": {"O": {"mean_number": 3.3, "mean_length_angstrom": 2.03}}, "formation_energy_in_r2scan_ev": {"mean": 2.4, "standard_deviation": 0.22, "sites": 6}}], "film": {"cells": 6, "atoms_in_a_cell": {"O": 75, "Ta": 30}, "atoms_of_all_its_cells_by_number_of_bonds_in_r2scan": {"O": {"2": 305, "3": 144, "4": 1}, "Ta": {"4": 2, "5": 50, "6": 109, "7": 18, "8": 1}}, "density_in_r2scan_rvv10_g_per_cm3": 7.66, "static_dielectric_constant_in_r2scan": 22.49, "electronic_dielectric_constant_in_r2scan": 4.44, "gap_in_hse06_ev": 4.88, "gap_in_r2scan_ev": 3.78, "cells_found_to_trap_one_hole_stably_with_nothing_added_in_hse06": "6 of 6", "level_of_that_hole_above_valence_edge_in_hse06_ev": {"mean": 1.01, "standard_deviation": 0.08, "sites": 6}, "cells_found_to_trap_one_electron_stably_with_nothing_added_in_hse06": "6 of 6", "level_of_that_electron_above_valence_edge_in_hse06_ev": {"mean": 4.6, "standard_deviation": 0.14, "sites": 6}}, "run_times": ["a batch of r²SCAN relaxations in our DFT code, 188 runs (105 to 106 atoms): 13 to 942 s each on 16 vCPUs (AMD EPYC, Intel Xeon).", "a batch of HSE06 relaxations in our DFT code, 49 runs (105 to 106 atoms): 38 to 1,878 s each on 16 vCPUs (AMD EPYC, Intel Xeon).", "a batch of HSE06 single points in our DFT code, 6 runs (106 atoms): 281 to 534 s each on 16 vCPUs (AMD EPYC)."]}